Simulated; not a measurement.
{"formula": "HfZr2Ni4P4", "space_group": "Pm", "property": "plasma frequency and Fermi velocity", "method": {"name": "r²SCAN", "program": "The DFT code and BoltzTraP2 26.3.1", "known_error": "In our tests on 28 metals, its plasma frequencies missed the measured ones by 13% in the median and were mostly too high, most of all in the magnets Fe and FeSn, at 1.7 and 2.6 times the measured."}, "notes": ["BoltzTraP2 interpolated the bands from 944 irreducible k-points. The sums over the Fermi surface are at 300 K, without spin–orbit coupling. The plasma frequency is Drude's, unscreened. All electrons are taken to have one mean free path λ, which isn't calculated. Correlations that make electrons heavier are left out."], "caution": "Some of these results are doubtful; see the notes after them.", "values": {"plasma_frequency_eV": 1.24, "rms_fermi_velocity_1e5_m_per_s": 1.99, "resistivity_times_mean_free_path_1e-16_ohm_m2": 71.6, "lowest_plasma_frequency_eV": 1.08, "highest_plasma_frequency_eV": 1.38, "resistivity_times_mean_free_path_along_best_axis_1e-16_ohm_m2": 64.3, "resistivity_times_mean_free_path_along_worst_axis_1e-16_ohm_m2": 91.8}, "structure": {"cell": {"a": 6.247, "b": 3.689, "c": 6.979, "beta": 91.22}, "sites": [["Hf", "1a", 0, 0, 0], ["Zr", "1a", 0.4938, 0, 0.8471], ["Zr", "1b", 0.5359, 0.5, 0.475], ["Ni", "1a", 0.3816, 0, 0.2247], ["Ni", "1a", 0.88, 0, 0.6046], ["Ni", "1b", 0.1579, 0.5, 0.7171], ["Ni", "1b", 0.6658, 0.5, 0.1053], ["P", "1a", 0.2375, 0, 0.5334], ["P", "1a", 0.7647, 0, 0.2887], ["P", "1b", 0.2875, 0.5, 0.0538], ["P", "1b", 0.7953, 0.5, 0.7867]], "relaxed_in": "r²SCAN", "starting_structure": "a calculated one from the Open Quantum Materials Database"}, "ground_state": {"method": "r²SCAN", "program": "dft", "energy_above_hull_meV_per_atom": 97, "magnetic_order": "none"}, "notes_on_the_results": {"notes": ["The plasma frequency is 1.38 eV at 7° from [10−1], 1.25 along b and 1.08 along [101], with a root mean square of 1.24. On their own k-mesh, these sums have 0.22 states per eV and atom at the Fermi level.", "The resistivity times λ is 64.3 × 10⁻¹⁶ Ω m² at 4° from [10−1], 64.6 along b and 91.8 at 3° from [101], with a harmonic mean of 71.6.", "In this method it has few carriers, whose number rests on a slight overlap of the bands, so these figures are only rough."]}, "run_times": {"this_property": ["r²SCAN single point with band energies, 5 runs (11 atoms, 280 k-points): from 19 s (bands at 350 k-points) to 58 s (bands at 944 k-points) on 16 vCPUs, summing to 3.3 min.", "BoltzTraP2, band interpolation and Boltzmann transport, 3 runs (11 atoms, 5 bands): from 2 s (350 irreducible k-points) to 4 s (944 irreducible k-points) on 4 vCPUs (AMD EPYC), summing to 9 s.", "Together these used 53 vCPU-minutes."]}}